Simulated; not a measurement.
{"formula": "Mg3Pd4Ga2", "space_group": "P-3m1", "property": "Bader charges", "method": {"name": "r²SCAN, with Bader's analysis of the density", "program": "our DFT code", "known_error": "In our tests on over 100 crystals, our DFT code's and VASP's mean charges of an element differed by 0.01 e in the median, and by about 0.3 e at most, in perchlorates, where our DFT code's match a calculation with all the electrons."}, "notes": ["Sites are numbered by element in the order of the structure's list, and are given only where an element's atoms differ by 0.05 e or more.", "A Bader charge is not an oxidation state: in a salt it's usually smaller, and in an alloy it also counts how the atoms share the space.", "Our own script averages the atoms' charges, and gives any maximum of the density on a bond between two like atoms of a non-metal or metalloid to those atoms.", "Electrons between the atoms, as in an electride, count as an atom's unless the density has a maximum there."], "values": {"mean_charges_e": {"Mg": 1.57, "Pd": -1.23, "Ga": 0.11}, "charges_of_unlike_sites_e": {"Mg1": 1.61, "Mg2": 1.55, "Pd1": -1.49, "Pd2": -0.98}, "mean_basin_volumes_Å3": {"Mg": 5.7, "Pd": 22.6, "Ga": 15.7}}, "structure": {"cell": {"a": 4.384, "c": 8.334}, "sites": [["Mg", "1a", 0, 0, 0], ["Mg", "2d", "1/3", "2/3", 0.4259], ["Pd", "2c", 0, 0, 0.3243], ["Pd", "2d", "1/3", "2/3", 0.1068], ["Ga", "2d", "1/3", "2/3", 0.7879]], "relaxed_in": "r²SCAN", "starting_structure": "a calculated one from the Alexandria database"}, "ground_state": {"method": "r²SCAN", "program": "our DFT code", "energy_above_hull_meV_per_atom": 35, "magnetic_order": "none"}, "notes_on_the_results": {"notes": ["The remaining notes are on the crystal's structure and ground state.", "The crystal's relaxation began in space group C2/m with 9 atoms in the primitive cell, and ended within 0.03 Å of the higher symmetry of space group P-3m1."]}, "run_times": {"this_property": ["Our DFT code, r²SCAN single point with Bader charges (9 atoms, 720 k-points): 15 s on 16 vCPUs (AMD EPYC)."]}}